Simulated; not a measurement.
{"formula": "MgCoMn3O8", "space_group": "Cm", "property": "relaxed structure and formation energy", "method": {"name": "r²SCAN+U (U = 2.3 eV on Co and 1.7 eV on Mn)", "program": "dft", "known_error": "On oxides and halides with a U in our tests, it missed measured formation enthalpies by 0.03 eV per atom and volumes by 1% on average. Its competing phases and elements may have used any of our builds. Put on one zero, their energies agreed within 0.13 meV per atom in nine of ten, but about one magnetic run in fifty ended in another state."}, "notes": ["A learned potential took the relaxation's first steps, and DFT finished it. No distortion of lower symmetry was looked for, except any that an order of spins or orbitals brings, so the crystal may be unstable against one.", "The hull is built from a list of measured and predicted phases of these elements, in the same method. Most of those were relaxed by a learned potential and then loosely by DFT, which in a few left the potential's cell as it was.", "The energies of the metals with a U, and of O₂, F₂ and Cl₂, each have a shift that is fitted to measured formation enthalpies.", "A label such as Mn1 counts that element's sites, in the structure's order.", "The formation energy is relative to hcp Mg, Co's fitted energy, Mn's fitted energy and O₂'s fitted energy.", "In our tests on oxides, the gap in r²SCAN with a U missed measured ones by 0.5 eV on average, and was about as often too wide as too narrow.", "r²SCAN+U can choose the wrong magnetic order, or give one to a crystal that really has none."], "caution": "Some of these results are doubtful; see the notes after them.", "structure": {"cell": {"a": 10.368, "b": 5.759, "c": 5.913, "beta": 127.12}, "sites": [["Mg", "2a", 0, 0, 0], ["Co", "2a", 0.3801, 0, 0.6233], ["Mn", "2a", 0.3798, 0, 0.1301], ["Mn", "4b", 0.1254, 0.2547, 0.6204], ["O", "2a", 0.1402, 0, 0.8617], ["O", "2a", 0.1315, 0, 0.4132], ["O", "2a", 0.6261, 0, 0.8254], ["O", "2a", 0.6108, 0, 0.3874], ["O", "4b", 0.3592, 0.2288, 0.8691], ["O", "4b", 0.4007, 0.2262, 0.3754]], "relaxed_in": "r²SCAN+U (U = 2.3 eV on Co and 1.7 eV on Mn)", "before_relaxation": {"source": "a calculated one from the Materials Project", "space_group": "Cm", "cell": {"a": 10.056, "b": 5.86, "c": 5.803, "beta": 122.3}, "sites": [["Mg", "2a", 0, 0, 0], ["Co", "2a", 0.3855, 0, 0.6254], ["Mn", "2a", 0.3848, 0, 0.1324], ["Mn", "4b", 0.1322, 0.255, 0.6249], ["O", "2a", 0.1288, 0, 0.8418], ["O", "2a", 0.151, 0, 0.4151], ["O", "2a", 0.6118, 0, 0.827], ["O", "2a", 0.6452, 0, 0.425], ["O", "4b", 0.3651, 0.2239, 0.86], ["O", "4b", 0.4082, 0.2206, 0.4026]]}}, "values": {"formation_energy_eV_per_atom": -1.926, "energy_above_hull_meV_per_atom": 70, "band_gap_eV": 0.85, "gap_is_direct": false, "least_direct_gap_eV": 1.15, "density_g_per_cm3": 4.44, "volume_Å3_per_atom": 10.83, "magnetic_order": "ferrimagnetic", "kind_of_order_is_decided_in_this_method": true, "net_moment_μB_per_formula_unit": 6.0, "dimensions_of_bonding": 3, "is_polar": true, "nearest_neighbours_Å": {"Mn–O": 1.86, "Mg–O": 1.95, "Co–O": 2.06}, "neighbours": {"Mg": "4 O (3 at 1.95 and 1 at 2.05 Å) [MgO₄ tetrahedron, angles 106 to 112°]", "Co": "6 O (1 at 2.06, 4 at 2.07 and 1 at 2.08 Å) [CoO₆ octahedron, angles 78 to 102°]", "Mn1 and Mn2": "6 O at 1.86 to 1.99 Å [MnO₆ octahedron, angles 83 to 97°]", "O1": "3 Mn (1 at 1.98 and 2 at 1.99 Å) and 1 Mg at 2.05 Å", "O2 and O5": "2 Mn at 1.94 Å, 1 Mg at 1.95 Å and 1 Co at 2.07 to 2.08 Å", "O3 and O6": "2 Mn at 1.86 Å (99° apart) and 1 Co at 2.06 to 2.07 Å", "O4": "3 Mn at 1.91 Å"}, "shortest_distances_of_other_pairs_Å": {"Mn–Mn": 2.82, "Co–Mn": 2.91, "Mg–Co": 3.38, "Mg–Mn": 3.4}, "lowest_mixture_of_other_formulas": [{"formula": "Co2Mn3O8", "space_group": "Pmn2_1", "share_of_atoms": 0.5, "formation_energy_eV_per_atom": -1.723, "structure_is_from": "the Materials Project"}, {"formula": "Mg2Mn3O8", "space_group": "R-3m", "share_of_atoms": 0.5, "formation_energy_eV_per_atom": -2.27, "structure_is_by_analogy": true}], "energy_above_that_mixture_meV_per_atom": 70}, "notes_on_the_results": {"notes": ["The crystal's structure is within 0.1 Å of space group R3m.", "Through its 4 O, Mg shares corners with 3 Co and 9 Mn. Through its 6 O, Co shares edges with 6 Mn, and corners with 3 Mg. Through its 6 O, each Mn shares edges with 2 Co and 4 Mn, and corners with 3 Mg.", "Occupations of the d shells' natural orbitals, out of 1 for each spin, with U = 2.3 eV on Co and 1.7 eV on Mn: Co, majority 1.00 × 2, 0.99 × 3 and minority 0.98, 0.96, 0.15 × 2, 0.04; Mn1, majority 0.99 × 3, 0.52, 0.49 and minority 0.32, 0.31, 0.15, 0.10 × 2; Mn2, majority 0.99 × 3, 0.52, 0.50 and minority 0.32, 0.31, 0.15, 0.10 × 2.", "The electrons with a U may settle in several states, and this is the lowest that a search found in this cell.", "The band gap runs from the top of the valence bands at the zone-boundary point k = (0.5, 0.5, −0.5) in the minority spin to the bottom of the conduction bands at the zone-boundary point k = (1, 0, 0) in the other. The least direct gap within one spin lies at the zone-boundary point k = (0.5, 0.5, −0.5). Here k is in the reciprocal axes of the conventional cell."]}, "run_times": {"relaxation_and_ground_state": ["The learned potential PET-OMat, first guess at the structure, which DFT may not use (13 atoms): 8 s on 4 vCPUs (Intel Xeon).", "r²SCAN+U single point, 12 runs (13 atoms, spin-polarised): from 11 s (48 k-points, light settings) to 29 s (144 k-points, light settings) on 4 vCPUs, summing to 4.8 min.", "r²SCAN+U single point, 18 runs (spin-polarised): from 12 s (26 atoms, 96 k-points, light settings) to 86 s (26 atoms, 72 k-points, light settings) on 16 vCPUs (AMD EPYC), summing to 8.5 min.", "r²SCAN+U search for the lowest filling of the orbitals, 5 runs (13 atoms, spin-polarised, light settings): from 20 s to 4.7 min (both of those: 3×3×3 k-mesh) on 4 vCPUs, summing to 10 min.", "r²SCAN+U search for the lowest filling of the orbitals (13 atoms, 16 k-points, spin-polarised, light settings): 32 s on 16 vCPUs (Intel Xeon).", "r²SCAN+U relaxation (13 atoms, 5×5×5 k-mesh, spin-polarised, 7 steps): 28 s on 16 vCPUs (AMD EPYC).", "r²SCAN+U relaxation, 8 runs (13 atoms, spin-polarised): from 49 s (5×5×5 k-mesh, 15 steps) to 2.5 min (5×5×5 k-mesh, 6 steps) on 16 vCPUs (Intel Xeon), summing to 11 min.", "r²SCAN+U single point, 10 runs (spin-polarised): from 4 s (13 atoms, 48 k-points, light settings) to 58 s (26 atoms, 96 k-points, light settings) on 16 vCPUs (Intel Xeon), summing to 4.2 min.", "r²SCAN+U single point, 2 runs (13 atoms, 4×4×4 k-mesh, spin-polarised): 78 s to 2.3 min each on 4 vCPUs (Intel Xeon).", "r²SCAN+U single point, 4 runs (spin-polarised, light settings): from 21 s (13 atoms, 48 k-points) to 83 s (26 atoms, 96 k-points) on 16 vCPUs (Intel Xeon), summing to 3.6 min.", "r²SCAN+U single point with band energies, 3 runs (13 atoms, 294 k-points, spin-polarised): from 36 s (bands at 47 k-points) to 42 s (bands at 267 k-points) on 16 vCPUs (Intel Xeon), summing to 1.9 min.", "Together these used 9.3 vCPU-hours."]}}